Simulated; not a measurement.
{"material": "amorphous Si₃N₄", "nominal_atomic_percent": {"N": 57.14, "Si": 42.86}, "how_its_cells_were_made": "The learned potential PET-MAD-S 1.6 cooled 6 melts of about 98 atoms (starting temperature 3700 to 4200 K) at 82 to 93 K/ps, with its pressure corrected to DFT's, to 45% of their starting temperature, and then to 300 K in a few ps. VASP, in r²SCAN+rVV10 without spin, then relaxed each glass's atoms and volume at 0 K. Springs kept the hot anions from pairing. So fast a quench leaves more disorder than a real glass has, and the composition may really crystallise or unmix.", "cell": "Number 4 of 6. One cell's values scatter about the glass's.", "atoms_in_the_cell": {"N": 56, "Si": 42}, "structure": {"method": "A learned potential's quench, last relaxed in r²SCAN+rVV10 by our DFT code.", "cubic_cell_side_angstrom": 10.206, "positions_angstrom": {"N": [[5.67, 0.84, 1.98], [1.72, 4.69, 0.5], [0.2, 1.47, 3.58], [7.64, 7.29, 9.05], [8.57, 0.8, 1.67], [5.9, 6.8, 4.5], [0.29, 4.16, 7.8], [7.14, 0.68, 7.2], [0.38, 4.2, 4.48], [5.12, 5.96, 7.05], [6.35, 3.86, 5.81], [8.04, 4.93, 4.01], [3.42, 9.35, 1.02], [10.07, 6.12, 2.16], [4.68, 5.16, 2.25], [3.52, 0.59, 6.32], [2.56, 1.74, 8.45], [9.12, 4.73, 10.11], [8.58, 8.28, 1.31], [0.76, 6.29, 6.25], [0.24, 9.71, 9.93], [7.85, 6.12, 6.5], [6.84, 4.57, 8.58], [8.84, 2.89, 6.04], [3.92, 3.37, 6.75], [0.51, 6.75, 9.32], [3.97, 6.67, 0.07], [7.49, 2.19, 3.74], [5.48, 1.84, 8.92], [9.52, 8.37, 7.32], [3.38, 0.04, 3.37], [2.62, 5.74, 8.15], [8.38, 2.46, 8.76], [9.23, 3.55, 2.2], [1.54, 2.52, 5.75], [1.87, 9.26, 8.13], [5.83, 0.13, 4.68], [4.74, 2.63, 3.91], [6.97, 2.8, 0.69], [0.25, 9.12, 2.65], [4.0, 8.46, 5.96], [4.09, 4.11, 9.3], [9.02, 7.39, 4.33], [2.22, 3.19, 2.72], [0.85, 9.18, 5.32], [6.99, 5.52, 0.92], [8.76, 10.15, 5.24], [5.8, 7.89, 0.91], [6.72, 8.42, 6.51], [3.36, 2.03, 0.79], [10.12, 0.95, 7.56], [7.03, 10.02, 9.91], [0.63, 2.28, 10.12], [3.3, 7.34, 3.26], [3.78, 4.86, 4.53], [4.68, 9.3, 8.64]], "Si": [[8.55, 1.7, 7.29], [0.57, 8.4, 8.82], [1.07, 0.82, 8.95], [0.21, 3.63, 6.13], [1.0, 5.76, 7.78], [1.26, 2.77, 4.07], [7.94, 4.08, 1.22], [7.27, 8.36, 0.23], [6.6, 5.07, 6.99], [4.73, 3.67, 5.3], [6.78, 2.96, 9.19], [3.89, 2.39, 9.37], [3.94, 4.82, 7.66], [9.8, 3.34, 9.17], [7.93, 7.61, 7.4], [0.32, 5.7, 0.51], [9.61, 4.84, 3.29], [9.97, 9.85, 6.51], [9.59, 9.7, 1.2], [1.85, 2.97, 1.0], [3.4, 9.38, 7.36], [7.11, 9.95, 5.76], [8.95, 1.97, 2.83], [3.96, 0.67, 1.74], [5.36, 6.18, 1.05], [4.42, 6.2, 3.68], [3.01, 5.36, 9.78], [2.82, 2.05, 6.78], [6.04, 0.25, 8.54], [10.19, 10.05, 4.09], [7.61, 6.39, 4.76], [3.07, 8.75, 2.6], [7.03, 1.04, 0.95], [9.47, 7.65, 2.65], [3.81, 3.89, 3.06], [0.1, 7.6, 5.61], [5.95, 1.45, 3.58], [4.14, 9.95, 4.97], [5.33, 7.41, 6.06], [4.39, 8.36, 10.17], [7.7, 3.45, 4.89], [7.67, 5.67, 9.56]]}}, "density": {"method": "The volume that VASP's r²SCAN+rVV10 gave after the learned potential's quench.", "known_error": "It was 4% from the measured density (root mean square) in 45 oxide glasses and dense films.", "g_per_cm3": 3.07}, "thermal_conductivity": {"method": "Calculated by the harmonic theory of Allen and Feldman, in r²SCAN+rVV10 without spin, by our plane-wave PAW DFT code. That relaxed the cell's atoms again at its volume, to 0.003 eV/Å, and found its force constants by perturbation theory, at 500 eV and Γ. They were interpolated to 4×4×4 wavevectors, with the long-ranged forces of the Born charges. A mode's diffusivity sums its couplings to the others by the heat flux, and we gave that sum's delta function a Gaussian's standard deviation of 1.9 meV, which is four spacings of the lower half of the modes. The modes have Bose–Einstein statistics, and the structure is frozen at every temperature. Anharmonicity, the long free paths of sound waves, any electrons' heat and a film's interfaces are left out.", "known_error": "It usually reads low, and it failed its check on films. For about 55 bulk oxide glasses at room temperature, it gave a median 0.8 of the measured value, and 0.65 to 1.1 for eight in ten. About a quarter of those were measured as diffusivities, which we multiplied by our own heat capacities. For 19 oxide and nitride films the median was 0.8 too, but that range was 0.5 to 1.6, and it predicted the changes between one laboratory's films no better than assuming none. In–Zn and In–Ga–Zn oxides read 0.45 to 0.75, and no oxide of Hf or Zr could be checked. Other temperatures are nearly unchecked, and the cold values can be much lower still, as Si₃N₄'s was at 100 K.", "cautions": ["Some of these results are doubtful; see the notes after them."], "at_300_k_w_per_m_k": 1.47, "along_x_y_and_z_at_300_k_w_per_m_k": [1.19, 1.62, 1.61], "by_temperature_w_per_m_k": {"100 K": 0.49, "150 K": 0.833, "200 K": 1.11, "250 K": 1.31, "300 K": 1.47, "400 K": 1.68, "500 K": 1.81, "600 K": 1.89}, "notes_on_the_results": {"cautions": ["In this cell, halving or doubling the Gaussian changes the value at 100 K by 18%."]}}, "dielectric_response": {"method": "Perturbation theory in r²SCAN+rVV10 by our DFT code, on a shifted 2×2×2 mesh, with the ions' part from the harmonic modes at Γ. One soft mode can dominate that part in a cell.", "known_error": "These weren't themselves checked against measurements. In 356 oxide cells both constants were a median 2% above those of a method in VASP, whose static constant erred by about 25% against measured oxides. That one was 1.6 to 1.8 times too high for five of nine films with much La or Zr, and only 0.4 to 0.6 of the four highest measured constants, those of Nb₂O₅, SrTa₂O₆, LaLuO₃ and a bismuth borate.", "electronic_dielectric_constant": 4.2, "static_dielectric_constant": 8.9, "mean_born_charges_e": {"N": -2.47, "Si": 3.3}}, "run_times": ["r²SCAN+rVV10 relaxation, perturbation theory with a field and Allen–Feldman sums in our DFT code (98 atoms): 285 s on 16 vCPUs (AMD EPYC)."]}